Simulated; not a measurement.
{"formula": "Ca5Ge3O11", "space_group": "P-1", "property": "point defect", "of": {"defect": "O vacancy", "site": ["O", "2i", 0.2924, 0.9941, 0.1025]}, "method": {"name": "DD-RSH-CAM supercell at one k-point, with the atoms held where r²SCAN left them after a search in PBEsol, and corrected for its size", "program": "VASP 6.6.1, with our DFT code for the band gap and the permittivities, and pydefect 0.10.1 for the correction", "known_error": "Seven anion vacancies' levels were 0.2 eV from measured ones on average."}, "notes": ["Only the nearest neighbours are listed, so longer bonds may be left out.", "In our tests on nine oxides of Zn, Cd or main-group metals, DD-RSH-CAM's gap was always wider than the measured one, by 0.7 eV on average. So this gap may be too wide, and levels may lie nearer one edge or both than is given.", "The remaining notes are on the crystal's structure and ground state.", "The gap in r²SCAN is typically 20 to 30% too narrow, by our tests."], "caution": "Some of these results are doubtful; see the notes after them.", "values": {"host_band_gap_eV": 7.15, "stable_charges": [2, 0], "further_charges_may_be_stable": true, "transition_levels": [{"charges": "+2/0", "above_valence_band_eV": 4.56, "below_conduction_band_eV": 2.59}]}, "structure": {"cell": {"a": 6.96, "b": 6.981, "c": 11.019, "alpha": 85.45, "beta": 84.47, "gamma": 77.53}, "sites": [["Ca", "2i", 0.0032, 0.0325, 0.2431], ["Ca", "2i", 0.0747, 0.4506, 0.7536], ["Ca", "2i", 0.2887, 0.7009, 0.0044], ["Ca", "2i", 0.318, 0.6743, 0.4931], ["Ca", "2i", 0.4596, 0.0947, 0.7681], ["Ge", "2i", 0.1939, 0.1828, 0.4636], ["Ge", "2i", 0.2059, 0.2142, 0.0159], ["Ge", "2i", 0.4542, 0.4263, 0.2675], ["O", "2i", 0.0107, 0.6859, 0.8946], ["O", "2i", 0.0251, 0.7118, 0.6051], ["O", "2i", 0.1319, 0.1533, 0.8766], ["O", "2i", 0.1645, 0.1579, 0.621], ["O", "2i", 0.248, 0.5779, 0.2117], ["O", "2i", 0.2834, 0.9664, 0.3873], ["O", "2i", 0.2924, 0.9941, 0.1025], ["O", "2i", 0.3658, 0.3414, 0.4237], ["O", "2i", 0.3742, 0.3612, 0.9633], ["O", "2i", 0.3991, 0.7788, 0.7956], ["O", "2i", 0.4085, 0.4274, 0.6696]], "relaxed_in": "r²SCAN", "starting_structure": "a measured one from the Crystallography Open Database"}, "ground_state": {"method": "r²SCAN", "program": "our DFT code", "energy_above_hull_meV_per_atom": 10, "magnetic_order": "none"}, "notes_on_the_results": {"notes": ["Charges from +2 to 0 were calculated, in a supercell of 114 atoms whose images lie 10.9 Å apart. There, at one mean-value k-point, away from Γ, VASP relaxed eight defect structures with PBEsol, and then, with r²SCAN, the best at each charge that the defect held. A relaxation stops, often at its first step in the second functional, once it is predicted to gain under 4 meV more in the first or 8 meV in the second, and that gain is counted. One that runs out of steps may have up to 50 meV left. The size correction (after Kumagai and Oba) uses a static permittivity of 8.8 to 12.8 by axis. Of three sites it is on the one that is lowest at a charge of +2, by 1.74 and 2.28 eV in PBEsol. Its other charges were started only there, and on another site its levels may differ. Of the eleven sites that O has, only three were calculated.", "VASP then ran DD-RSH-CAM on three of the defect's structures and on the perfect cell, with the atoms held. Those are the states that were stable in r²SCAN or might become so, and the hybrid hasn't tested any other charge. The valence-band top is the perfect cell's highest level, moved by r²SCAN's step from its k-point to the true top, and the gap of 7.1 eV is DD-RSH-CAM's by our DFT code. DD-RSH-CAM's share of exact exchange falls from 100% at short range to 32% at long range, which is the inverse of the crystal's electronic permittivity, and is half way between at 0.3 Å.", "As the Fermi level rises through the gap, the defect's charge goes from +2 to 0. (+2/0) lies 4.56 eV above the valence-band top and 2.59 eV below the conduction-band bottom. It takes more than one electron at once (negative U), and there the charge +1 lies 0.43 eV higher. No negative state was found to be stable in the gap.", "Counting from the valence-band top, the study from r²SCAN's energies, in HSE06's gap of 5.2 eV, has (+2/0) at 2.89 eV. That puts (+2/0) 2.30 eV below HSE06's conduction-band bottom.", "At a charge of +2, one Ge atom nearby moves 1.0 Å away from the site, and then has 4 O at 1.74 to 1.90 Å. At a charge of 0, its nearest Ge (at first 1.76 Å away) moves about 0.25 Å inwards.", "At a charge of 0, DD-RSH-CAM leaves a force of 1.4 eV/Å, net of any in the perfect cell, on an atom, so that state might gain up to some tenths of an eV by relaxing.", "No run was made at a negative charge, since the search stops where PBEsol shows no level of the defect's own for more electrons, so such a state isn't ruled out."]}, "run_times": {"this_property": ["Our DFT code, r²SCAN DFPT permittivity and Born charges with their ground state (38 atoms, 18 k-points, further k-points of its own for the field's response): 39 s on 16 vCPUs (AMD EPYC).", "Our DFT code, RPA@r²SCAN dielectric matrix at one q-point with its ground state (38 atoms, 2 k-points, 2,167 empty bands, 100 eV screening cutoff): 2.4 min on 16 vCPUs (AMD EPYC).", "Our DFT code, DD-RSH-CAM single point (38 atoms, 12 k-points): 4.5 min on 16 vCPUs (AMD EPYC).", "Our DFT code, DD-RSH-CAM's screened stand-in single point with band energies (38 atoms, 12 k-points, bands at 2 k-points): 5.6 min on 16 vCPUs (AMD EPYC).", "Our DFT code, r²SCAN single point (38 atoms, 18 k-points): 9 s on 16 vCPUs (AMD EPYC).", "Our DFT code, HSE06 single point with band energies (38 atoms, 12 k-points, bands at 2 k-points): 4.3 min on 16 vCPUs (AMD EPYC).", "Our DFT code, r²SCAN single point with band energies (38 atoms, 48 k-points, bands at 4 k-points): 20 s on 16 vCPUs (AMD EPYC).", "Our DFT code, r²SCAN DFPT Γ-point phonons, permittivity and Born charges with their ground state (38 atoms, 18 k-points, further k-points of its own for the field's response): 2.5 min on 16 vCPUs (AMD EPYC).", "pydefect, finite-size charge corrections, 10 runs: 2 to 4 s each on 4 vCPUs, summing to 27 s.", "Its runs, timed or not, include those on the perfect crystal, and the semilocal search for the defect's structures."]}}